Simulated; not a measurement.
{"formula": "MgB4O5(OH)4·7H2O", "space_group": "P-1", "property": "spin–orbit splittings at the band edges", "method": {"name": "r²SCAN with spin–orbit coupling", "program": "dft", "known_error": "In our tests on 11 semiconductors with no atom heavier than tellurium, r²SCAN's split-off energies were typically 5% under the measured ones (in Carrier and Wei, arXiv:cond-mat/0403409), while its gaps are usually too narrow, and its spin splittings have had only one test against measurement (Sakano et al., arXiv:1205.3005)."}, "notes": ["The bands, and so the gap, were made self-consistent with spin–orbit coupling, with no atom moved.", "The crystal has an inversion, which with time reversal keeps every level twofold, so no band's spins are split.", "Coordinates of k are in the reciprocal axes of the conventional cell.", "The remaining notes are on the crystal's structure and ground state.", "In a crystal of molecules, the gap in r²SCAN+rVV10 was typically 35 to 45% narrower than by G₀W₀ in our tests."], "values": {"r²SCAN_gap_without_the_coupling_eV": 5.92, "r²SCAN_gap_with_the_coupling_eV": 5.92, "valence_top_at": "zone-boundary point k = (0, 0.5, −0.5)", "conduction_bottom_at": "Γ", "valence_spin_splitting_meV": 0, "valence_spin_splitting_coefficient_α_eV_Å": 0, "conduction_spin_splitting_meV": 0, "conduction_spin_splitting_coefficient_α_eV_Å": 0}, "structure": {"cell": {"a": 7.763, "b": 8.707, "c": 10.455, "alpha": 97.16, "beta": 103.54, "gamma": 108.29}, "sites": [["Mg", "2i", 0.1295, 0.3236, 0.2275], ["H", "2i", 0.0166, 0.1283, 0.3926], ["H", "2i", 0.0541, 0.459, 0.7479], ["H", "2i", 0.0648, 0.7965, 0.3791], ["H", "2i", 0.1088, 0.844, 0.1966], ["H", "2i", 0.1189, 0.8975, 0.9853], ["H", "2i", 0.1421, 1.0033, 0.8744], ["H", "2i", 0.1825, 0.3315, 0.9806], ["H", "2i", 0.1957, 0.2756, 0.492], ["H", "2i", 0.2015, 0.6287, 0.8362], ["H", "2i", 0.214, 0.5051, 0.0643], ["H", "2i", 0.2363, 0.6469, 0.6042], ["H", "2i", 0.2816, 0.8268, 0.1543], ["H", "2i", 0.2965, 0.0987, 0.2041], ["H", "2i", 0.3265, 0.5105, 0.6301], ["H", "2i", 0.3387, 0.5741, 0.427], ["H", "2i", 0.3664, 0.8716, 0.4695], ["H", "2i", 0.4533, 0.2679, 0.2996], ["H", "2i", 0.4686, 0.2677, 0.1098], ["B", "2i", 0.2033, 0.223, 0.7239], ["B", "2i", 0.3088, 0.0354, 0.5889], ["B", "2i", 0.4744, 0.2769, 0.9215], ["B", "2i", 0.4816, 0.6792, 0.3022], ["O", "2i", 0.0264, 0.25, 0.711], ["O", "2i", 0.0747, 0.8951, 0.8883], ["O", "2i", 0.0803, 0.5792, 0.7655], ["O", "2i", 0.1135, 0.2364, 0.3997], ["O", "2i", 0.1354, 0.3878, 0.0438], ["O", "2i", 0.1728, 0.0571, 0.6445], ["O", "2i", 0.204, 0.8967, 0.1514], ["O", "2i", 0.2664, 0.8829, 0.5099], ["O", "2i", 0.2815, 0.2277, 0.8704], ["O", "2i", 0.3389, 0.3477, 0.6806], ["O", "2i", 0.337, 0.5491, 0.332], ["O", "2i", 0.3418, 0.2216, 0.2184], ["O", "2i", 0.337, 0.6101, 0.5898], ["O", "2i", 0.4078, 0.6896, 0.1587], ["O", "2i", 0.4415, 0.7048, 0.9445], ["O", "2i", 0.4802, 0.1583, 0.6097]], "relaxed_in": "r²SCAN+rVV10", "starting_structure": "a calculated one from the Materials Project"}, "ground_state": {"method": "r²SCAN+rVV10", "program": "dft", "energy_above_hull_meV_per_atom": 2, "magnetic_order": "none"}, "notes_on_the_results": {"notes": ["Without the coupling, neither edge is a threefold level that lies clear of the other bands, so no split-off energy is given."]}, "run_times": {"this_property": ["r²SCAN single point, 2 runs (78 atoms): 12 s (18 k-points) and 44 s (75 k-points) on 16 vCPUs (Intel Xeon).", "r²SCAN single point with band energies, 2 runs (78 atoms, 18 k-points): 22 s (bands at 16 k-points) and 76 s (bands at 77 k-points) on 16 vCPUs (Intel Xeon).", "r²SCAN+SOC single point with band energies (78 atoms, 18 k-points, with a search for the band edges over many further k-points): 55 s on 16 vCPUs (Intel Xeon).", "Together these used 56 vCPU-minutes."]}}